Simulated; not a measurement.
{"series": "Ions by the loss of X from Pd(acac)X, in the gas", "what_changes": "the ligand X", "about": "These values are gathered from the members' own records, and the series may have further members that aren't given here. A pair of members is compared in the methods that have both. The methods disagree on it if two put it in opposite orders, each by more than any stated margin, and it's otherwise too close to tell if one is within that margin. Signs are counted likewise. A percentage is null where the mean size is within the margin. Agreement between methods doesn't show that they're right.", "quantities": [{"quantity": "the threshold at 0 K of dissociative attachment, with the electron on what is lost, in eV", "methods_and_checks": ["A threshold is the least energy that an electron has to bring for the parts at rest, with no barrier or resonance calculated, and a negative one means that the step gives out energy. Single points in PySCF, in a triple-zeta basis with diffuse functions (quadruple zeta for CCSD(T)), on ωB97X-D3(BJ) structures, with a shared spin–orbit shift and, unless the value is vertical, zero-point energy. A member may never have been made. Each ion has the lowest form that any start reached. Other isomers weren't searched for, and may lie lower. Thresholds of attachment aren't checked against measurements."], "members": [{"member": "e⁻ + PdH(acac) → Pd(acac) + H⁻ (X = H)", "ωB97M-V": 1.4, "PBE0-D3(BJ)": 1.57, "r²SCAN-D4": 1.71, "B2GP-PLYP-D3(BJ)": 1.71}, {"member": "e⁻ + PdF(acac) → Pd(acac) + F⁻ (X = F)", "ωB97M-V": 0.09, "PBE0-D3(BJ)": 0.24, "r²SCAN-D4": 0.54, "B2GP-PLYP-D3(BJ)": 0.08}, {"member": "e⁻ + Pd(NH2)(acac) → Pd(acac) + NH2⁻ (X = NH2, amido)", "ωB97M-V": 1.39, "PBE0-D3(BJ)": 1.6, "r²SCAN-D4": 1.82, "B2GP-PLYP-D3(BJ)": 1.56}, {"member": "e⁻ + Pd(acac)2 → Pd(acac) + acac⁻ (X = acac, acetylacetonato)", "ωB97M-V": 0.6, "PBE0-D3(BJ)": 0.75, "r²SCAN-D4": 1.09, "B2GP-PLYP-D3(BJ)": 0.79}], "agreement": {"margin": 0.05, "all methods": {"on_each_member's_sign": {"agree": 4, "disagree": 0}, "on_each_pair's_order": {"agree": 5, "disagree": 1}}, "PBE0-D3(BJ) against ωB97M-V": {"on_each_member's_sign": {"agree": 4, "disagree": 0}, "on_each_pair's_order": {"agree": 5, "disagree": 0, "too_close_to_tell": 1}, "mean_difference": 0.17, "mean_absolute_difference_as_percent_of_the_mean_size": 19.5, "mean_absolute_difference_in_changes_between_members_as_percent_of_their_mean_size": 4.2}, "r²SCAN-D4 against ωB97M-V": {"on_each_member's_sign": {"agree": 4, "disagree": 0}, "on_each_pair's_order": {"agree": 5, "disagree": 0, "too_close_to_tell": 1}, "mean_difference": 0.42, "mean_absolute_difference_as_percent_of_the_mean_size": 48.3, "mean_absolute_difference_in_changes_between_members_as_percent_of_their_mean_size": 11.9}, "B2GP-PLYP-D3(BJ) against ωB97M-V": {"on_each_member's_sign": {"agree": 4, "disagree": 0}, "on_each_pair's_order": {"agree": 5, "disagree": 0, "too_close_to_tell": 1}, "mean_difference": 0.165, "mean_absolute_difference_as_percent_of_the_mean_size": 19.5, "mean_absolute_difference_in_changes_between_members_as_percent_of_their_mean_size": 20.8}}}, {"quantity": "the threshold at 0 K of dissociative ionisation, in eV", "methods_and_checks": ["A threshold is the least energy that an electron has to bring for the parts at rest, with no barrier or resonance calculated, and a negative one means that the step gives out energy. Single points in PySCF, in a triple-zeta basis with diffuse functions (quadruple zeta for CCSD(T)), on ωB97X-D3(BJ) structures, with a shared spin–orbit shift and, unless the value is vertical, zero-point energy. A member may never have been made. Each ion has the lowest form that any start reached. Other isomers weren't searched for, and may lie lower. The check that follows covers only the members that are marked as within it. On 16 measured thresholds of dissociative ionisation (of halomethanes, three hydrides and three carbonyls), ωB97M-V is off by a mean of 0.25 eV (2.1%), which passes the limit of 3% that was set beforehand, as do its trends."], "members": [{"member": "e⁻ + PdH(acac) → Pd(acac)⁺ + H + 2 e⁻ (X = H)", "ωB97M-V": 9.82, "PBE0-D3(BJ)": 9.62, "r²SCAN-D4": 9.62, "B2GP-PLYP-D3(BJ)": 9.74}, {"member": "e⁻ + PdF(acac) → Pd(acac)⁺ + F + 2 e⁻ (X = F)", "ωB97M-V": 11.08, "PBE0-D3(BJ)": 10.93, "r²SCAN-D4": 11.06, "B2GP-PLYP-D3(BJ)": 10.95}, {"member": "e⁻ + Pd(NH2)(acac) → Pd(acac)⁺ + NH2 + 2 e⁻ (X = NH2, amido)", "ωB97M-V": 9.72, "PBE0-D3(BJ)": 9.61, "r²SCAN-D4": 9.58, "B2GP-PLYP-D3(BJ)": 9.72}, {"member": "e⁻ + Pd(acac)2 → Pd(acac)⁺ + acac + 2 e⁻ (X = acac, acetylacetonato)", "ωB97M-V": 10.97, "PBE0-D3(BJ)": 10.91, "r²SCAN-D4": 11.03, "B2GP-PLYP-D3(BJ)": 11.12}], "agreement": {"margin": 0.05, "all methods": {"on_each_member's_sign": {"agree": 4, "disagree": 0}, "on_each_pair's_order": {"agree": 4, "disagree": 1, "too_close_to_tell": 1}}, "PBE0-D3(BJ) against ωB97M-V": {"on_each_member's_sign": {"agree": 4, "disagree": 0}, "on_each_pair's_order": {"agree": 4, "disagree": 0, "too_close_to_tell": 2}, "mean_difference": -0.13, "mean_absolute_difference_as_percent_of_the_mean_size": 1.3, "mean_absolute_difference_in_changes_between_members_as_percent_of_their_mean_size": 8.8}, "r²SCAN-D4 against ωB97M-V": {"on_each_member's_sign": {"agree": 4, "disagree": 0}, "on_each_pair's_order": {"agree": 4, "disagree": 0, "too_close_to_tell": 2}, "mean_difference": -0.075, "mean_absolute_difference_as_percent_of_the_mean_size": 1.0, "mean_absolute_difference_in_changes_between_members_as_percent_of_their_mean_size": 17.2}, "B2GP-PLYP-D3(BJ) against ωB97M-V": {"on_each_member's_sign": {"agree": 4, "disagree": 0}, "on_each_pair's_order": {"agree": 4, "disagree": 1, "too_close_to_tell": 1}, "mean_difference": -0.015, "mean_absolute_difference_as_percent_of_the_mean_size": 0.9, "mean_absolute_difference_in_changes_between_members_as_percent_of_their_mean_size": 17.6}}}, {"quantity": "the threshold at 0 K of dissociative attachment, with the electron on what remains, in eV", "methods_and_checks": ["A threshold is the least energy that an electron has to bring for the parts at rest, with no barrier or resonance calculated, and a negative one means that the step gives out energy. Single points in PySCF, in a triple-zeta basis with diffuse functions (quadruple zeta for CCSD(T)), on ωB97X-D3(BJ) structures, with a shared spin–orbit shift and, unless the value is vertical, zero-point energy. A member may never have been made. Each ion has the lowest form that any start reached. Other isomers weren't searched for, and may lie lower. Thresholds of attachment aren't checked against measurements."], "members": [{"member": "e⁻ + PdH(acac) → Pd(acac)⁻ + H (X = H)", "ωB97M-V": 1.34, "PBE0-D3(BJ)": 1.46, "r²SCAN-D4": 1.78, "B2GP-PLYP-D3(BJ)": 1.29}, {"member": "e⁻ + PdF(acac) → Pd(acac)⁻ + F (X = F)", "ωB97M-V": 2.6, "PBE0-D3(BJ)": 2.77, "r²SCAN-D4": 3.22, "B2GP-PLYP-D3(BJ)": 2.5}, {"member": "e⁻ + Pd(NH2)(acac) → Pd(acac)⁻ + NH2 (X = NH2, amido)", "ωB97M-V": 1.24, "PBE0-D3(BJ)": 1.46, "r²SCAN-D4": 1.74, "B2GP-PLYP-D3(BJ)": 1.27}, {"member": "e⁻ + Pd(acac)2 → Pd(acac)⁻ + acac (X = acac, acetylacetonato)", "ωB97M-V": 2.49, "PBE0-D3(BJ)": 2.75, "r²SCAN-D4": 3.19, "B2GP-PLYP-D3(BJ)": 2.67}], "agreement": {"margin": 0.05, "all methods": {"on_each_member's_sign": {"agree": 4, "disagree": 0}, "on_each_pair's_order": {"agree": 4, "disagree": 1, "too_close_to_tell": 1}}, "PBE0-D3(BJ) against ωB97M-V": {"on_each_member's_sign": {"agree": 4, "disagree": 0}, "on_each_pair's_order": {"agree": 4, "disagree": 0, "too_close_to_tell": 2}, "mean_difference": 0.192, "mean_absolute_difference_as_percent_of_the_mean_size": 10.0, "mean_absolute_difference_in_changes_between_members_as_percent_of_their_mean_size": 9.0}, "r²SCAN-D4 against ωB97M-V": {"on_each_member's_sign": {"agree": 4, "disagree": 0}, "on_each_pair's_order": {"agree": 4, "disagree": 0, "too_close_to_tell": 2}, "mean_difference": 0.565, "mean_absolute_difference_as_percent_of_the_mean_size": 29.5, "mean_absolute_difference_in_changes_between_members_as_percent_of_their_mean_size": 17.2}, "B2GP-PLYP-D3(BJ) against ωB97M-V": {"on_each_member's_sign": {"agree": 4, "disagree": 0}, "on_each_pair's_order": {"agree": 4, "disagree": 1, "too_close_to_tell": 1}, "mean_difference": 0.015, "mean_absolute_difference_as_percent_of_the_mean_size": 4.7, "mean_absolute_difference_in_changes_between_members_as_percent_of_their_mean_size": 17.6}}}]}